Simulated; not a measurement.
{"material": "amorphous SiO₂/largely crystalline HfO₂ with an oxide layer of 75% Li and 25% Pb", "family": "dipole layers between amorphous silica and largely crystalline hafnia", "design": {"dopant": "Li", "codopant": "Pb", "share": 25}, "added_cations_1e14_per_cm2": {"Li": 5.44, "Pb": 1.81}, "method": "Learned potentials made this structure. NEP89 quenched the two films, and PET-MAD relaxed them, and then, with every mass set to 25 u, melted the middle of the stack at 5000 K, held it at 3200 K for 4.5 ps, cooled it to 1400 K in 9 ps and then to 100 K, and relaxed it. r²SCAN at 500 eV (PAW, Γ point, dipole correction) then relaxed it for up to 12 steps, towards 0.12 eV/Å. Atoms tagged 0 stayed where the potentials put them, and those tagged 2 moved as one body. The undoped stacks' and crystalline oxides' values were calculated beforehand in the DFT code, with the same PAW files. A threshold shift is the vacuum step of a blank, which is the same stack with a layer of HfO₂, less this stack's.", "check_against_measurements": "This method missed its check: for six elements, differences between mean shifts were 0.32 V off, where 0.25 was allowed and predicting no change gives 0.44. That supports a large change's direction, and not its size. The other quantities are unchecked. No measured shift was compared for Li. No measured shift was compared for Pb.", "limits": "There is no silicon channel, gate metal or fixed charge, and the layer was put at the interface by hand. The potentials have no explicit long-range electrostatics. PET-MAD's energies favour large dipoles more than r²SCAN's do, so it probably exaggerates differences between layers. The slab's free faces can set its gap. The melt's height is fixed by an assumed volume for each oxide, which the added thickness mostly repeats.", "note": "This is one small glass. Its step scatters from glass to glass by 0.6 to 1.2 V, depending on the layer, so only the mean of many is a prediction. A state's shares are as the DFT code divides it among the atoms, and another division would give other shares.", "zero_of_the_shifts": "The blank only adds HfO₂ to HfO₂, which should shift nothing, yet its vacuum step lies 0.26 ± 0.05 V from that of the stack with no layer, for an unknown cause. So the zero of these shifts is unsure by about that much, and those from the blank were mostly more negative than the measured ones.", "threshold_shift_of_all_cells_V": {"mean": -0.996, "standard_error": 0.079, "cells": 126, "mean_from_the_stack_with_no_layer": -0.726}, "r2SCAN": {"vacuum_step_hafnia_less_silica_eV": -0.76, "slab_gap_eV": 4.134, "highest_filled_state_shares": {"Si": 0.01, "O": 0.78, "Hf": 0.03, "Li": 0.01, "Pb": 0.16}, "lowest_empty_state_shares": {"Si": 0.0, "O": 0.41, "Hf": 0.58, "Li": 0.0, "Pb": 0.01}, "threshold_shift_V": -1.106, "largest_force_left_eV_per_angstrom": 0.79, "dopants": {"Li": {"effective_coordination_number": 2.85, "oxygen_bond_angstrom": 1.948, "share_of_its_oxygens_on_Si": 0.71, "share_of_its_oxygens_on_Hf": 0.57}, "Pb": {"effective_coordination_number": 3.6, "oxygen_bond_angstrom": 2.4, "share_of_its_oxygens_on_Si": 0.44, "share_of_its_oxygens_on_Hf": 0.89}}, "Si_O_Si_bridges": 38, "oxygens_on_one_Si": 20, "O_O_bonds": 0}, "structure_from_the_learned_potentials": {"cell_angstrom": [10.5, 10.5, 28.0], "elements": "Si O O O O Si O Si O O O O O O O O Si O O O O Si Si O Si Si Si Si O O O O O O O O O Si O O O Si Si O O O Si O Si Si Si Si O O Si O O O O O O O Si Si O O Si Si O Si O O O O O O O Hf O O O O O O Hf Hf Hf Hf Hf Hf Hf O O Hf Hf Hf Hf Hf Hf Hf Hf Hf Hf O O O O O Hf O O O Hf O O Hf O O O O O O O O O O O O O Hf O O Hf O O O O O Hf O O O O O Li O Pb O Li Li Pb O Li O Li Li O", "tags": "0000011001100101111111111000100010000001101111100111010010010100111111102211121211121211122221211111122122122111212211122212221222112222111221121111111111111", "positions_angstrom": [[9.438, 1.567, 7.314], [3.667, 6.087, 7.473], [10.252, 8.343, 5.693], [7.912, 2.169, 7.466], [0.241, 3.894, 8.595], [1.054, 7.842, 15.797], [8.449, 4.186, 12.863], [0.986, 3.529, 7.221], [6.335, 0.138, 7.228], [6.446, 5.213, 11.396], [5.859, 1.712, 9.141], [3.45, 8.221, 8.996], [4.907, 9.695, 5.336], [1.9, 2.387, 10.059], [9.073, 8.654, 8.192], [0.631, 4.359, 14.251], [0.096, 8.44, 11.991], [6.805, 2.676, 11.443], [0.435, 4.979, 10.967], [2.202, 1.465, 12.847], [2.473, 7.256, 15.318], [4.976, 5.336, 10.697], [7.64, 4.09, 11.467], [3.748, 5.706, 11.632], [9.983, 4.843, 9.692], [6.342, 1.71, 7.583], [2.511, 9.424, 8.406], [1.383, 8.343, 5.896], [0.411, 7.024, 12.685], [2.467, 2.821, 7.344], [5.47, 8.047, 7.276], [5.261, 2.635, 6.767], [8.151, 6.781, 12.746], [9.355, 0.16, 6.533], [1.267, 4.969, 6.547], [10.402, 2.577, 6.458], [9.43, 6.233, 8.933], [3.481, 10.419, 5.748], [10.253, 1.352, 8.707], [1.77, 10.312, 9.502], [5.237, 6.358, 9.439], [2.72, 5.62, 6.226], [3.869, 1.532, 13.008], [8.588, 4.122, 10.161], [4.723, 3.765, 10.131], [6.315, 8.413, 12.502], [0.948, 3.629, 15.659], [7.583, 8.795, 5.948], [6.082, 9.27, 6.413], [5.472, 2.346, 10.576], [3.87, 7.783, 15.968], [9.258, 7.733, 9.464], [2.229, 6.995, 5.463], [0.118, 1.04, 11.274], [9.071, 9.065, 6.604], [2.196, 9.582, 5.178], [4.336, 6.72, 17.064], [1.453, 8.596, 7.502], [3.56, 4.339, 5.56], [7.906, 7.957, 10.343], [3.37, 10.364, 7.388], [0.031, 8.184, 10.379], [4.518, 7.212, 8.285], [3.714, 2.834, 6.247], [1.221, 9.514, 12.426], [9.108, 9.08, 12.397], [0.827, 0.598, 12.675], [7.792, 8.156, 11.938], [4.342, 2.964, 13.569], [0.915, 1.181, 9.841], [4.513, 1.385, 11.458], [3.457, 1.497, 5.317], [0.358, 9.848, 20.796], [3.862, 2.074, 21.004], [1.612, 4.624, 16.782], [4.96, 8.11, 14.832], [5.846, 0.145, 18.268], [7.361, 0.601, 22.385], [5.528, 4.73, 18.96], [7.357, 9.847, 20.797], [4.283, 0.266, 13.931], [5.309, 8.239, 19.181], [2.392, 6.148, 19.045], [5.609, 7.008, 22.815], [7.554, 4.821, 18.628], [3.86, 0.6, 22.383], [8.84, 2.168, 17.477], [7.529, 9.675, 18.62], [0.202, 9.502, 18.606], [2.109, 8.439, 21.28], [9.11, 3.192, 21.3], [9.108, 4.566, 22.769], [2.111, 1.751, 22.82], [9.696, 5.672, 13.671], [5.61, 8.438, 21.28], [0.918, 4.952, 18.709], [2.082, 0.457, 16.096], [4.004, 9.902, 18.621], [6.659, 7.038, 14.226], [4.357, 6.338, 18.989], [9.135, 10.067, 15.133], [7.359, 5.858, 22.395], [3.859, 5.858, 22.394], [7.226, 6.638, 17.765], [9.109, 7.007, 22.815], [5.608, 9.812, 22.747], [2.005, 3.322, 19.167], [2.107, 4.566, 22.769], [5.61, 3.19, 21.301], [2.132, 9.066, 19.168], [8.142, 0.988, 15.951], [7.617, 8.851, 14.81], [0.359, 5.857, 22.393], [2.022, 2.376, 15.582], [3.857, 4.598, 20.815], [0.36, 0.601, 22.383], [9.049, 3.353, 19.192], [8.884, 0.538, 18.789], [8.888, 9.121, 17.004], [0.358, 4.599, 20.814], [5.609, 4.566, 22.769], [7.36, 4.6, 20.814], [0.52, 0.484, 17.27], [0.36, 2.076, 21.004], [9.112, 9.811, 22.748], [2.108, 7.007, 22.813], [0.608, 7.828, 17.373], [3.86, 7.322, 20.998], [0.358, 7.321, 20.997], [9.11, 8.437, 21.28], [0.89, 9.376, 15.284], [9.559, 5.621, 18.121], [2.111, 3.19, 21.3], [9.11, 1.75, 22.822], [7.359, 7.321, 20.997], [7.361, 2.076, 21.006], [10.088, 3.11, 16.334], [7.314, 3.439, 17.236], [8.938, 7.034, 16.872], [5.612, 1.75, 22.822], [2.11, 9.813, 22.748], [3.178, 0.997, 17.707], [9.096, 8.379, 19.261], [3.855, 9.846, 20.795], [1.236, 3.323, 11.517], [8.181, 5.977, 15.197], [6.49, 3.428, 14.583], [10.328, 6.979, 15.213], [1.847, 6.079, 11.558], [3.146, 3.216, 9.218], [3.576, 3.24, 17.548], [10.326, 0.77, 13.915], [4.081, 4.841, 13.334], [3.477, 9.24, 16.668], [4.573, 9.081, 12.99], [5.827, 9.914, 14.863], [5.588, 5.402, 14.307]]}, "structure_after_r2SCAN": {"cell_angstrom": [10.5, 10.5, 28.0], "elements": "Si O O O O Si O Si O O O O O O O O Si O O O O Si Si O Si Si Si Si O O O O O O O O O Si O O O Si Si O O O Si O Si Si Si Si O O Si O O O O O O O Si Si O O Si Si O Si O O O O O O O Hf O O O O O O Hf Hf Hf Hf Hf Hf Hf O O Hf Hf Hf Hf Hf Hf Hf Hf Hf Hf O O O O O Hf O O O Hf O O Hf O O O O O O O O O O O O O Hf O O Hf O O O O O Hf O O O O O Li O Pb O Li Li Pb O Li O Li Li O", "tags": "0000011001100101111111111000100010000001101111100111010010010100111111102211121211121211122221211111122122122111212211122212221222112222111221121111111111111", "positions_angstrom": [[9.438, 1.567, 7.314], [3.667, 6.087, 7.473], [10.252, 8.343, 5.693], [7.912, 2.169, 7.466], [0.241, 3.894, 8.595], [1.463, 7.584, 15.534], [8.593, 4.073, 12.736], [0.986, 3.529, 7.221], [6.335, 0.138, 7.228], [6.534, 5.172, 11.37], [5.828, 1.68, 9.138], [3.45, 8.221, 8.996], [4.907, 9.695, 5.336], [1.908, 2.444, 10.011], [9.073, 8.654, 8.192], [0.933, 4.131, 13.967], [0.39, 8.448, 11.908], [6.869, 2.605, 11.415], [0.32, 4.97, 11.056], [2.244, 1.669, 12.641], [2.913, 7.029, 15.054], [5.049, 5.3, 10.7], [7.699, 4.013, 11.403], [3.85, 5.676, 11.665], [9.957, 4.826, 9.685], [6.342, 1.71, 7.583], [2.511, 9.424, 8.406], [1.383, 8.343, 5.896], [0.781, 7.042, 12.553], [2.467, 2.821, 7.344], [5.47, 8.047, 7.276], [5.261, 2.635, 6.767], [8.46, 6.692, 12.585], [9.355, 0.16, 6.533], [1.267, 4.969, 6.547], [10.402, 2.577, 6.458], [9.43, 6.233, 8.933], [3.481, 10.419, 5.748], [10.253, 1.352, 8.707], [1.797, 10.355, 9.476], [5.246, 6.328, 9.426], [2.72, 5.62, 6.226], [3.852, 1.613, 13.033], [8.569, 4.06, 10.046], [4.762, 3.719, 10.176], [6.66, 8.417, 12.631], [1.196, 3.442, 15.424], [7.583, 8.795, 5.948], [6.082, 9.27, 6.413], [5.508, 2.292, 10.606], [4.232, 7.548, 15.862], [9.353, 7.752, 9.453], [2.229, 6.995, 5.463], [0.138, 1.061, 11.238], [9.071, 9.065, 6.604], [2.196, 9.582, 5.178], [4.631, 6.445, 16.937], [1.453, 8.596, 7.502], [3.56, 4.339, 5.56], [8.06, 8.074, 10.379], [3.37, 10.364, 7.388], [0.174, 8.188, 10.301], [4.518, 7.212, 8.285], [3.714, 2.834, 6.247], [1.478, 9.597, 12.233], [9.42, 9.036, 12.476], [0.978, 0.634, 12.562], [8.084, 8.157, 11.977], [4.482, 2.969, 13.583], [0.937, 1.222, 9.81], [4.6, 1.317, 11.543], [3.457, 1.497, 5.317], [0.725, 9.708, 20.609], [4.23, 1.935, 20.817], [1.81, 4.458, 16.564], [5.435, 8.053, 14.905], [6.251, -0.366, 17.589], [7.728, 0.462, 22.198], [5.908, 4.587, 18.816], [7.724, 9.708, 20.611], [3.907, 0.366, 14.109], [5.616, 8.036, 19.026], [2.685, 5.955, 18.913], [5.976, 6.869, 22.629], [7.907, 4.697, 18.412], [4.228, 0.461, 22.196], [9.152, 1.991, 17.275], [7.98, 9.471, 18.436], [0.611, 9.306, 18.344], [2.476, 8.3, 21.094], [9.477, 3.053, 21.113], [9.475, 4.427, 22.583], [2.478, 1.612, 22.633], [10.039, 5.502, 13.348], [5.977, 8.299, 21.093], [1.215, 4.782, 18.52], [2.557, 0.245, 15.759], [4.357, 9.689, 18.389], [7.024, 6.859, 14.176], [4.655, 6.128, 18.872], [9.61, 9.865, 15.072], [7.726, 5.719, 22.208], [4.226, 5.719, 22.207], [7.577, 6.474, 17.451], [9.476, 6.868, 22.629], [5.975, 9.673, 22.56], [2.33, 3.149, 18.966], [2.474, 4.427, 22.582], [5.978, 3.051, 21.114], [2.522, 8.87, 18.981], [8.408, 0.658, 15.871], [8.164, 8.421, 14.968], [0.726, 5.718, 22.206], [2.283, 2.211, 15.454], [4.225, 4.459, 20.628], [0.728, 0.462, 22.197], [9.419, 3.212, 18.961], [9.229, 0.4, 18.622], [9.408, 8.924, 16.92], [0.726, 4.46, 20.627], [5.976, 4.427, 22.582], [7.727, 4.461, 20.627], [0.835, 0.215, 16.944], [0.727, 1.937, 20.818], [9.48, 9.672, 22.562], [2.475, 6.868, 22.627], [1.047, 7.613, 17.115], [4.227, 7.183, 20.812], [0.726, 7.182, 20.81], [9.477, 8.298, 21.094], [1.276, 9.113, 15.002], [9.878, 5.497, 17.916], [2.479, 3.051, 21.113], [9.478, 1.611, 22.635], [7.726, 7.182, 20.811], [7.729, 1.937, 20.819], [10.304, 2.922, 16.031], [7.62, 3.262, 17.06], [9.306, 6.851, 16.579], [5.98, 1.612, 22.636], [2.478, 9.674, 22.562], [3.589, 0.797, 17.447], [9.5, 8.21, 19.102], [4.222, 9.707, 20.609], [1.357, 3.281, 11.624], [8.554, 5.67, 14.95], [6.802, 3.384, 14.56], [10.746, 6.67, 14.989], [2.003, 6.046, 11.46], [3.249, 3.138, 9.172], [3.831, 3.076, 17.285], [10.63, 0.716, 13.911], [4.231, 4.831, 13.405], [3.715, 8.958, 16.553], [5.009, 9.014, 13.237], [6.666, 9.625, 15.776], [5.83, 5.326, 14.294]]}, "run_times": ["melt and quench of 2 cells with the learned potential PET-MAD, 64 runs (157 atoms): 3,296 to 5,521 s each on 4 vCPUs (AMD EPYC, Intel Xeon).", "r²SCAN relaxation, 126 runs (157 atoms): 100 to 691 s each on 16 vCPUs (AMD EPYC, Intel Xeon).", "HSE06 single point, 4 runs (157 atoms): 333 to 671 s each on 16 vCPUs (AMD EPYC, Intel Xeon)."]}